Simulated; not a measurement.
{"formula": "YMnCrO5", "space_group": "P2_1/c", "property": "effective masses", "method": {"name": "r²SCAN+U without spin–orbit coupling or phonons, as the bare bands' conductivity masses, averaged over each edge's carriers at 300 K", "program": "The DFT code and BoltzTraP2 26.3.1"}, "notes": ["A carrier's mass is the harmonic mean over directions.", "The distance to the next band is the least at one k-point, among the states within 0.1 eV of the edge.", "A density-of-states mass is that of one band with both spins which would hold as many carriers.", "The moments are held in their order, which a real crystal may have lost at 300 K. Another order, even of nearly the same energy, can halve or double a heavy mass.", "These masses can depend strongly on the U, and with the same U two codes differed by a quarter in one of our tests. Real carriers in such a crystal may hop as small polarons, which are left out.", "Coordinates of k are in the reciprocal axes of the conventional cell.", "The remaining notes are on the crystal's structure and ground state.", "In our tests on oxides, the gap in r²SCAN with a U missed measured ones by 0.5 eV on average, and was about as often too wide as too narrow.", "r²SCAN+U can choose the wrong magnetic order, or give one to a crystal that really has none.", "With a U, an order of the d orbitals can distort a crystal far more than it really does."], "caution": "Some of these results are doubtful; see the notes after them.", "structure": {"cell": {"a": 5.737, "b": 7.218, "c": 8.495, "beta": 90.14}, "sites": [["Y", "4e", 0.0026, 0.1356, 0.1728], ["Mn", "4e", 0.4967, 0.0913, 0.8497], ["Cr", "4e", 0.2535, 0.5054, 0.9967], ["O", "4e", 0.007, 0.1659, 0.4456], ["O", "4e", 0.241, 0.1093, 0.7081], ["O", "4e", 0.244, 0.6103, 0.7933], ["O", "4e", 0.2753, 0.5012, 0.5008], ["O", "4e", 0.4922, 0.6449, 0.0789]], "relaxed_in": "r²SCAN+U (U = 1.7 eV on Mn and 1 eV on Cr)", "starting_structure": "a calculated one from the Materials Project"}, "values": {"electron_mass_mₑ": 8.7, "electron_masses_by_direction_mₑ": {"at 9° from [101]": 6.3, "along b": 9.5, "at 13° from [10−1]": 12}, "electron_density_of_states_mass_mₑ": 6.1, "effective_density_of_conduction_states_at_300_K_per_cm3": 3.8e+20, "conduction_bottom_at": "zone-boundary point k = (0.5, 0, 0)", "distance_to_the_next_conduction_band_of_its_spin_eV": 0.0, "distance_to_the_conduction_bottom_of_the_other_spin_eV": 2.13, "hole_mass_mₑ": 2.7, "hole_masses_by_direction_mₑ": {"at 18° from [101]": 2.6, "along b": 2.8, "at 4° from [10−1]": 2.8}, "hole_density_of_states_mass_mₑ": 3.8, "effective_density_of_valence_states_at_300_K_per_cm3": 1.8e+20, "valence_top_at": "near k = (0.4, 0.39, 0.04)", "distance_to_the_next_valence_band_of_its_spin_eV": 0.0, "distance_to_the_valence_top_of_the_other_spin_eV": 1.35}, "ground_state": {"method": "r²SCAN+U", "program": "dft", "energy_above_hull_meV_per_atom": 32, "magnetic_order": "ferromagnetic"}, "notes_on_the_results": {"notes": ["The gap of these bands, 0.36 eV, is well under HSE06's, 1.71, but HSE06 can overstate the gaps of such compounds, so either may be the nearer.", "The real crystal may be a metal, without these band edges.", "The remaining notes are on the crystal's structure and ground state.", "The crystal's relaxation began in space group Pbam with 32 atoms in the primitive cell, and didn't keep that symmetry."], "on_the_method": {"known_error": "We have no test on magnets or on bands as narrow as its electrons', whose masses depend strongly on the functional and the U, and whose real carriers often hop as small polarons."}}, "run_times": {"this_property": ["r²SCAN+U single point with band energies, 8 runs (32 atoms, 120 k-points, spin-polarised): from 31 s (bands at 1 k-point) to 95 s (bands at 276 k-points) on 16 vCPUs (AMD EPYC), summing to 10 min.", "BoltzTraP2, band interpolation and Boltzmann transport (32 atoms, 10 bands, 558 irreducible k-points): 5 s on 4 vCPUs (AMD EPYC).", "Together these used 2.7 vCPU-hours."]}}